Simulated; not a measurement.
{"formula": "Ti3FeRh2Al3", "space_group": "P-62m", "property": "relaxed structure and formation energy", "method": {"name": "r²SCAN", "program": "dft", "known_error": "On magnetic metals in our tests, it missed measured formation enthalpies by 0.08 eV per atom and volumes by 2% on average. Its competing phases and elements may have used any of our builds. Put on one zero, their energies agreed within 0.13 meV per atom in nine of ten, but about one magnetic run in fifty ended in another state."}, "notes": ["A learned potential took the relaxation's first steps, and DFT finished it. No distortion of lower symmetry was looked for, except any that an order of spins or orbitals brings, so the crystal may be unstable against one.", "The hull is built from a list of measured and predicted phases of these elements, in the same method. Most of those were relaxed by a learned potential and then loosely by DFT, which in a few left the potential's cell as it was.", "In our tests the cohesive energies of 22 transition metals missed by 0.4 eV per atom on average, and a compound carries its elements' errors in proportion.", "The states at the Fermi level are averaged over about 0.1 eV.", "Our list of phases has no other structure of this formula, so none was compared.", "r²SCAN puts the magnetic metals Cr, Fe and Co too low in energy beside many of their compounds, so one that has been made can seem unstable, most of all where that element is among its competing phases. In our tests, the formation energies of CoSb, Co₂P, Zr₂Co, HfCo₂, FeGe, FeSi and Cr₃Si lay about 0.1 to 0.2 eV per atom above measured ones, but those of Pt's alloys with Cr or Fe (CrPt₃, FePt, FePt₃ and Fe₃Pt) lay about as far below.", "r²SCAN can give a metal moments that are too large, or that the real one lacks, and can choose the wrong order."], "caution": "Some of these results are doubtful; see the notes after them.", "values": {"formation_energy_eV_per_atom": -0.656, "energy_above_hull_meV_per_atom": 82, "cohesive_energy_eV_per_atom": 5.14, "band_gap_eV": 0.0, "states_at_fermi_level_per_eV_per_atom": 0.38, "unenhanced_sommerfeld_coefficient_mJ_per_K2_per_mol_of_atoms": 0.9, "density_g_per_cm3": 6.18, "volume_Å3_per_atom": 14.52, "magnetic_order": "antiferromagnetic", "kind_of_order_is_decided_in_this_method": false, "net_moment_μB_per_formula_unit": 0.0, "dimensions_of_bonding": 3, "is_polar": false, "nearest_neighbours_Å": {"Ti–Fe": 2.41, "Ti–Rh": 2.66, "Rh–Al": 2.67}, "neighbours": {"Ti": "2 Fe at 2.41 Å (75° apart), 2 Rh at 2.66 Å, 6 Al (4 at 2.84 and 2 at 2.92 Å) and 2 Ti at 2.95 Å", "Fe": "6 Ti at 2.41 Å and 3 Al at 2.73 Å", "Rh": "3 Ti at 2.66 Å, 6 Al at 2.67 Å and 2 Rh at 2.95 Å", "Al": "4 Rh at 2.67 Å, 1 Fe at 2.73 Å, 6 Ti (4 at 2.84 and 2 at 2.92 Å) and 2 Al at 2.95 Å"}, "shortest_distances_of_other_pairs_Å": {"Fe–Fe": 2.95}, "lowest_mixture_of_other_formulas": [{"formula": "Ti13Rh8Al9", "space_group": "R3m", "share_of_atoms": 0.375, "formation_energy_eV_per_atom": -0.801, "structure_is_by_analogy": true}, {"formula": "Ti8Rh7Al15", "space_group": "Imm2", "share_of_atoms": 0.297, "formation_energy_eV_per_atom": -0.83, "structure_is_from": "the Materials Project"}, {"formula": "TiFeRhAl", "space_group": "F-43m", "share_of_atoms": 0.212, "formation_energy_eV_per_atom": -0.727, "structure_is_from": "Alexandria"}, {"formula": "Ti2Fe3Al", "space_group": "P6_3/mmc", "share_of_atoms": 0.116, "formation_energy_eV_per_atom": -0.31, "structure_is_by_analogy": true}], "energy_above_that_mixture_meV_per_atom": 82}, "structure": {"cell": {"a": 7.157, "c": 2.946}, "sites": [["Ti", "3f", 0.2659, 0, 0], ["Fe", "1b", 0, 0, 0.5], ["Rh", "2c", "1/3", "2/3", 0], ["Al", "3g", 0.6182, 0, 0.5]], "relaxed_in": "r²SCAN", "before_relaxation": {"source": "a calculated one from the Alexandria database", "space_group": "P-62m", "cell": {"a": 7.178, "c": 2.976}, "sites": [["Ti", "3f", 0.2642, 0, 0], ["Fe", "1b", 0, 0, 0.5], ["Rh", "2c", "1/3", "2/3", 0], ["Al", "3g", 0.6176, 0, 0.5]]}}, "notes_on_the_results": {"notes": ["The formation energy is relative to ω-Ti (lower in r²SCAN than its usual form), ferromagnetic bcc Fe, fcc Rh and fcc Al.", "The magnetic order is undecided, since the lowest states are too close to rank with confidence."]}, "run_times": {"relaxation_and_ground_state": ["The learned potential PET-OMat, first guess at the structure, which DFT may not use (9 atoms): 13 s on 4 vCPUs (AMD EPYC).", "r²SCAN single point, 11 runs (9 atoms): from 13 s (468 k-points, light settings) to 53 s (833 k-points, spin-polarised) on 4 vCPUs (AMD EPYC), summing to 6.2 min.", "r²SCAN single point, 6 runs (18 atoms, spin-polarised): from 24 s (234 k-points, light settings) to 40 s (408 k-points) on 16 vCPUs, summing to 3.1 min.", "r²SCAN relaxation, 4 runs (spin-polarised): from 22 s (9 atoms, 351 k-points, 6 steps) to 39 s (18 atoms, 144 k-points, 7 steps) on 16 vCPUs (AMD EPYC), summing to 1.8 min.", "r²SCAN single point, 5 runs (spin-polarised, light settings): from 29 s (18 atoms, 252 k-points) to 6.4 min (36 atoms, 192 k-points) on 16 vCPUs (AMD EPYC), summing to 14 min.", "r²SCAN single point, 4 runs (9 atoms, spin-polarised, light settings): from 59 s (351 k-points) to 1.7 min (648 k-points) on 4 vCPUs (AMD EPYC), summing to 5.4 min.", "r²SCAN single point with band energies (18 atoms, 330 k-points, bands at 170 k-points, spin-polarised): 83 s on 16 vCPUs (AMD EPYC).", "Together these used 6.2 vCPU-hours."]}}